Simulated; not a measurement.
{"formula": "C12H16Cl2MnN2O3", "space_group": "P-1", "property": "effective masses", "method": {"name": "r²SCAN+rVV10 without spin–orbit coupling or phonons, as the bare bands' conductivity masses, averaged over each edge's carriers at 300 K", "program": "The DFT code and BoltzTraP2 26.3.1"}, "notes": ["A carrier's mass is the harmonic mean over directions.", "The distance to the next band is the least at one k-point, among the states within 0.1 eV of the edge.", "The moments are held in their order, which a real crystal may have lost at 300 K. Another order, even of nearly the same energy, can halve or double a heavy mass.", "Values are capped at 50 mₑ. A heavier mass is only rough, and the interpolation's noise can make it far too light.", "Coordinates of k are in the reciprocal axes of the conventional cell.", "The remaining notes are on the crystal's structure and ground state.", "Without a U, the gap in r²SCAN+rVV10 of a compound with moments on an open d shell can be several times too narrow.", "r²SCAN+rVV10 can choose the wrong magnetic order, or give one to a crystal that really has none."], "caution": "Some of these results are doubtful; see the notes after them.", "structure": {"cell": {"a": 7.825, "b": 9.594, "c": 11.196, "alpha": 71.73, "beta": 70.31, "gamma": 75.56}, "sites": [["N", "2i", 0.0073, 0.0025, 0.2664], ["N", "2i", 0.2218, 0.6786, 0.0358], ["H", "2i", 0.0696, 0.3209, 0.6428], ["H", "2i", 0.0979, 0.4458, 0.3086], ["H", "2i", 0.0996, 0.4692, 0.7472], ["H", "2i", 0.1094, 0.7294, 0.5126], ["H", "2i", 0.1392, 0.33, 0.1094], ["H", "2i", 0.2164, 0.1823, 0.3771], ["H", "2i", 0.2703, 0.9964, 0.6884], ["H", "2i", 0.3598, 0.8194, 0.5464], ["H", "2i", 0.3471, 0.3448, 0.8829], ["H", "2i", 0.3808, 0.7924, 0.8624], ["H", "2i", 0.3757, 0.7795, 0.2414], ["H", "2i", 0.3795, 0.5585, 0.402], ["H", "2i", 0.3855, 0.0833, 0.1239], ["H", "2i", 0.427, 0.9742, 0.2741], ["H", "2i", 0.4739, 0.5818, 0.7561], ["H", "2i", 0.4784, 0.3498, 0.5993], ["Mn", "2i", 0.1, 0.8727, 0.118], ["C", "2i", 0.0406, 0.5435, 0.2431], ["C", "2i", 0.0765, 0.8042, 0.5753], ["C", "2i", 0.1048, 0.1471, 0.3628], ["C", "2i", 0.1418, 0.0504, 0.284], ["C", "2i", 0.1573, 0.5514, 0.1048], ["C", "2i", 0.1679, 0.9517, 0.6722], ["C", "2i", 0.1977, 0.4299, 0.0517], ["C", "2i", 0.2162, 0.8547, 0.5929], ["C", "2i", 0.3126, 0.4387, 0.9255], ["C", "2i", 0.3327, 0.6867, 0.9134], ["C", "2i", 0.3363, 0.9964, 0.2119], ["C", "2i", 0.383, 0.5698, 0.8549], ["O", "2i", 0.0374, 0.6735, 0.279], ["O", "2i", 0.3484, 0.8682, 0.1707], ["O", "2i", 0.4323, 0.6499, 0.3573], ["Cl", "2i", 0.2022, 0.0819, 0.9253], ["Cl", "2i", 0.3005, 0.341, 0.4936]], "relaxed_in": "r²SCAN+rVV10", "starting_structure": "a measured one from the Crystallography Open Database"}, "values": {"electron_mass_mₑ": 11, "electron_masses_by_direction_mₑ": {"at 8° from a": 7.0, "at 9° from the normal to the ac plane": 9.0, "at 10° from the normal to the ab plane": 46}, "electron_density_of_states_mass_mₑ": 6.7, "effective_density_of_conduction_states_at_300_K_per_cm3": 4.4e+20, "conduction_bottom_at": "zone-boundary point k = (0.5, 0, 0)", "distance_to_the_next_conduction_band_of_its_spin_eV": 0.04, "hole_mass_mₑ": 29, "hole_masses_by_direction_mₑ": {"along a": 9.6, "at 18° from the normal to the ab plane": "over 50", "at 3° from the normal to the ac plane": "over 50"}, "hole_density_of_states_mass_mₑ": 13, "effective_density_of_valence_states_at_300_K_per_cm3": 1.1e+21, "valence_top_at": "zone-boundary point k = (0.5, 0, 0.5)", "distance_to_the_next_valence_band_of_its_spin_eV": 0.26}, "ground_state": {"method": "r²SCAN+rVV10", "program": "dft", "energy_above_hull_meV_per_atom": 185, "magnetic_order": "antiferromagnetic"}, "notes_on_the_results": {"notes": ["The valence band comes within 0.02 eV of its top at the zone-boundary point k = (0.5, 0, 0) too.", "Holes, whose edge lies at the zone-boundary point k = (0.5, 0, 0.5): 9.64 mₑ along a, 2100 at 18° from the normal to the ab plane and 22000 at 3° from the normal to the ac plane, with a harmonic mean of 28.8. Their band comes within 0.02 eV of that edge at the zone-boundary point k = (0.5, 0, 0), where the gap counts as direct. Their density-of-states mass, with all bands and valleys, is 12.8 mₑ. At the edge's own wavevector, the next band of its spin lies 0.28 eV lower. Among the states within 0.1 eV of the edge, that vertical distance falls to about 0.26 eV.", "The gap of these bands, 2.22 eV, is well under HSE06's, 3.82, so their edges may be other states than the real ones, or have other shapes.", "The remaining notes are on the crystal's structure and ground state.", "Its volume ends 6% smaller than in the measured structure from which it began. The calculation leaves out thermal and zero-point expansion."], "on_the_method": {"known_error": "We have no test on magnets or on crystals of molecules or on bands as narrow as its electrons' and holes', whose masses depend strongly on the functional, and whose real carriers often hop as small polarons."}}, "run_times": {"this_property": ["r²SCAN+rVV10 single point with band energies, 4 runs (72 atoms, 60 k-points, spin-polarised): from 2.6 min (bands at 160 k-points) to 13 min (bands at 320 k-points) on 16 vCPUs, summing to 25 min.", "BoltzTraP2, band interpolation and Boltzmann transport (72 atoms, 14 bands, 178 irreducible k-points): 4 s on 4 vCPUs (Intel Xeon).", "Together these used 6.8 vCPU-hours."]}}